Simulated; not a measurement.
{"formula": "SrMg2GeSi", "space_group": "I4mm", "property": "orbital make-up of the electronic states", "method": {"name": "r²SCAN, with Löwdin's projections of the states", "program": "our DFT code", "known_error": "In our tests on 61 crystals, our DFT code and VASP agreed within 0.05 eV on a centre and 1 point on a share nine times in ten, but another choice of orbitals often changes a share by 10 to 60% of itself, and typically moves a centre by 0.1 eV, or by 0.3 for an early metal's d and 0.7 for a metal's p."}, "notes": ["Our DFT code projects the states on free atoms' orbitals, made orthogonal by Löwdin's method, and our own script averages over energy, so counts and shares are approximate.", "A shell's centre is the mean energy of the middle 80% of its filled states, over all its element's atoms, and its marks are the means around their 10% and 90% points. Its count includes its share of the bonds, so a formally empty shell has one too.", "Energies are from the Fermi level, and states are counted down to −17 eV. A shell may have gaps between its marks, so its centre is a mean and needn't be a level. Weight in a distant band can pull a mark far out, and the centre too.", "Densities of states are of both spins, and are converged to about 5%, except beside narrow peaks and in dips. Those at the Fermi level are averaged over about 0.1 eV, so beside a steep edge they take in its tail.", "The rest of the states lies in shells that aren't named, such as most elements' outer s, or in no orbital, as between the atoms. Most metals' empty p shells aren't projected on, so their neighbours' counts and shares take in part of that weight.", "The empty d shell of Sr is projected on for the shares, and not for the counts.", "The d shell of Sr is wide enough to take in part of the neighbours' states, so its weight at the Fermi level can be too high."], "values": {"filled_shells": {"Ge 4s": {"electrons_per_atom": 1.6, "centre_eV": -8.89, "lower_mark_eV": -10.0, "upper_mark_eV": -4.9}, "Ge 4p": {"electrons_per_atom": 4.1, "centre_eV": -2.66, "lower_mark_eV": -5.2, "upper_mark_eV": -0.9}, "Si 3p": {"electrons_per_atom": 4.0, "centre_eV": -2.66, "lower_mark_eV": -5.1, "upper_mark_eV": -1.0}}, "states_at_the_fermi_level_per_eV_per_atom": 0.22, "mean_states_per_eV_per_atom_in_ranges_from_the_fermi_level": {"−1.5 to 0 eV": 0.26, "−0.3 to 0 eV": 0.2, "0 to 0.3 eV": 0.34, "0 to 1.5 eV": 0.32}, "shares_at_the_fermi_level_percent": {"Ge 4p": 24, "Si 3p": 24, "Sr 4d": 23, "Ge 4s": 4, "the rest": 25}, "states_at_the_fermi_level_per_eV_per_atom_of_its_element": {"Sr 4d": 0.25, "Ge 4s": 0.04, "Ge 4p": 0.27, "Si 3p": 0.26}}, "structure": {"cell": {"a": 4.507, "c": 11.294}, "sites": [["Sr", "2a", 0, 0, 0], ["Mg", "4b", 0, 0.5, 0.2492], ["Ge", "2a", 0, 0, 0.3896], ["Si", "2a", 0, 0, 0.6121]], "relaxed_in": "r²SCAN", "starting_structure": "a calculated one from the Open Quantum Materials Database"}, "ground_state": {"method": "r²SCAN", "program": "our DFT code", "energy_above_hull_meV_per_atom": 10, "magnetic_order": "none"}, "notes_on_the_results": {"notes": ["Within 1.5 eV of the Fermi level the density of states, per eV and atom and averaged over about 0.1 eV, is highest (0.50) at +0.30 eV. It stays above half of that from +0.08 to +0.97 eV. Within 1.5 eV of the Fermi level it is lowest (0.19) at −0.10 eV."]}, "run_times": {"this_property": ["Our DFT code, r²SCAN single point with density of states, 2 runs (5 atoms, 9×9×9 k-mesh, 16×16×16 k-mesh for the density of states): 40 to 49 s each on 4 vCPUs (AMD EPYC).", "Of these, the runs added for the analysis of the shells (methods run: r²SCAN) used 2.7 vCPU-minutes.", "Of these, the runs added for the analysis of the Fermi level (methods run: r²SCAN) used 3.3 vCPU-minutes.", "A calculation may also rest on runs that weren't added for it."]}}